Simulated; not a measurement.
{"formula": "Fe6GaGe", "space_group": "P4/mmm", "property": "surface energy and work function", "of": {"face": "(1 0 0)", "terminations": ["4 Fe, with Fe2GaGe at 1.82 Å beneath it as cut", "Fe2GaGe, with 4 Fe at 1.82 Å beneath it as cut"]}, "method": {"name": "r²SCAN on a slab", "program": "dft", "known_error": "In our r²SCAN tests on four faces of Fe and Ni, work functions were 0.25 to 1.0 eV too low, and Fe's mean surface energy matched measurement; other magnets' are untested."}, "notes": ["The slab was started in the crystal's magnetic order, and no other was tried at the face.", "The surface stress is rough: in our test on one face of a metal, it went from 0.8 to 1.9 N/m with the mesh and the thickness.", "The moments are sizes, for each element's outermost atoms, however deep those lie. Each is within a sphere whose radius is about 0.4 of its atom's shortest bond, so a change in that bond at the face changes the value by that alone.", "The cut breaks 30.1 Fe–Fe (2.58 Å), 15.1 Fe–Ga (2.58 Å) and 15.1 Fe–Ge (2.58 Å) bonds per nm², for the two new faces together.", "The slab's two sides differ, so its energy and stress are their means, and any pair of numbers is in the order of the terminations.", "The slab is bare and stoichiometric. A learned potential (PET-OMat) chose its cut and starting positions, from which r²SCAN relaxed it, with its middle held. A reconstruction may have been missed, and no other thickness was tried.", "The remaining notes are on the crystal's structure and ground state.", "r²SCAN can give a metal moments that are too large, or that the real one lacks, and can choose the wrong order."], "caution": "The crystal's structure or ground state is in some doubt; see the notes after the results.", "values": {"mean_surface_energy_J_per_m2": 2.15, "work_function_eV": [4.67, 4.58], "mean_tensile_surface_stress_averaged_over_directions_N_per_m": 2.6, "outer_atoms_move_out_from_slab_middle_A": [{"Fe": 0.0}, {"Fe": -0.04, "Ga": 0.1, "Ge": 0.11}], "moment_within_spheres_of_topmost_atoms_μB": [{"Fe": 3.03}, {"Fe": 2.9}], "their_moment_within_spheres_in_the_crystal_μB": [{"Fe": 2.63}, {"Fe": 2.63}]}, "structure": {"cell": {"a": 3.649, "c": 7.276}, "sites": [["Fe", "1a", 0, 0, 0], ["Fe", "1b", 0, 0, 0.5], ["Fe", "4i", 0, 0.5, 0.2503], ["Ga", "1c", 0.5, 0.5, 0], ["Ge", "1d", 0.5, 0.5, 0.5]], "relaxed_in": "r²SCAN", "starting_structure": "a guess, made by putting other elements into another crystal's structure, and relaxing or resizing it with learned potentials", "slab": {"atoms": 24, "thickness_A": 10.9, "surface_cell": {"a": 3.65, "b": 7.28, "gamma": 90.0}}}, "ground_state": {"method": "r²SCAN", "program": "dft", "energy_above_hull_meV_per_atom": 0, "magnetic_order": "ferromagnetic"}, "notes_on_the_results": {"notes": ["The remaining notes are on the crystal's structure and ground state.", "Learned potentials relaxed some other structures of this formula and put them higher, and DFT didn't calculate them, so one may still be lower."]}, "run_times": {"this_property": ["The learned potential PET-OMat, first guess at the structure, which DFT may not use (8 atoms): 8 s on 4 vCPUs (AMD EPYC).", "The learned potential PET-OMat, screening and relaxations of candidate slabs, 3 runs (at most 96 atoms): from 16 s (1 face) to 1.9 min (13 faces) on 16 vCPUs (AMD EPYC), summing to 2.5 min.", "r²SCAN relaxation in a fixed cell, 3 runs (spin-polarised, cell with vacuum): from 18 s (16 atoms, 100 k-points, 5 steps) to 84 s (24 atoms, 50 k-points, 5 steps) on 16 vCPUs, summing to 2.5 min.", "r²SCAN single point, 6 runs (spin-polarised): from 7 s (8 atoms, 2,025 k-points) to 2.3 min (24 atoms, 120 k-points, cell with vacuum) on 16 vCPUs, summing to 8.0 min.", "Together these used 3.5 vCPU-hours.", "These runs were for 3 cuts of its faces together."]}}